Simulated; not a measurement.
{"formula": "Na2Ba2UO2S4", "space_group": "P-1", "property": "point defect", "of": {"defect": "interstitial H"}, "method": {"name": "HSE06 supercell at one k-point, with the atoms held where r²SCAN left them after a search in PBEsol, and corrected for its size", "program": "VASP 6.6.1, with our DFT code for the band gap and the permittivities, and pydefect 0.10.1 for the correction"}, "notes": ["Charges from +1 to −1 were calculated, in a supercell of 55 atoms whose images lie 10.6 Å apart. There, at one mean-value k-point, away from Γ, VASP relaxed eleven defect structures with PBEsol, and then, with r²SCAN, the best at each charge that the defect held. A relaxation stops, often at its first step in the second functional, once it is predicted to gain under 4 meV more in the first or 8 meV in the second, and that gain is counted. One that runs out of steps may have up to 50 meV left. The size correction (after Kumagai and Oba) uses a static permittivity of 10.6 to 15.3 by axis.", "Only its likeliest places were calculated, so a lower one may have been missed. Only the nearest neighbours are listed, so longer bonds may be left out.", "The remaining notes are on the crystal's structure and ground state.", "The gap in r²SCAN is typically 20 to 30% too narrow, by our tests."], "caution": "Some of these results are doubtful; see the notes after them.", "values": {"host_band_gap_eV": 2.56, "transition_levels": [{"charges": "+1/0", "above_valence_band_eV": 1.23, "below_conduction_band_eV": 1.33}]}, "structure": {"cell": {"a": 6.394, "b": 6.744, "c": 6.793, "alpha": 81.21, "beta": 67.13, "gamma": 72.77}, "sites": [["Na", "2i", 0.1291, 0.4063, 0.2104], ["Ba", "2i", 0.4187, 0.8095, 0.3247], ["U", "1a", 0, 0, 0], ["O", "2i", 0.2353, 0.0845, 0.0445], ["S", "2i", 0.1016, 0.1988, 0.6177], ["S", "2i", 0.319, 0.6576, 0.8196]], "relaxed_in": "r²SCAN", "starting_structure": "a measured one from the Crystallography Open Database"}, "ground_state": {"method": "r²SCAN", "program": "our DFT code", "energy_above_hull_meV_per_atom": 0, "magnetic_order": "none"}, "notes_on_the_results": {"notes": ["VASP then ran HSE06 on two of the defect's structures and on the perfect cell, with the atoms held. Those are the states that were stable in r²SCAN or might become so, and the hybrid hasn't tested any other charge. The valence-band top is the perfect cell's highest level, moved by r²SCAN's step from its k-point to the true top, and the gap of 2.6 eV is HSE06's by our DFT code. These values leave out spin–orbit coupling, which narrows the ground state's gap by 0.07 eV.", "As the Fermi level rises through the gap, the defect's charge goes from +1 to 0. (+1/0) lies 1.23 eV above the valence-band top and 1.33 eV below the conduction-band bottom. No negative state was found to be stable in the gap.", "Counting from the valence-band top, the study from r²SCAN's energies, in the same gap, has (+1/0) at 1.35 eV.", "At a charge of +1, it has 1 S at 1.37 Å. At a charge of 0, with one unpaired electron and 89% of the atoms' spin on one U, it has 1 S at 1.34 Å.", "Much of the conduction-band bottom lies on U, whose 5f levels r²SCAN misplaces, so the defect's levels are less sure than usual.", "HSE06 often makes so wide a gap too narrow, by a few tenths of an eV or, in the widest, by over 2 eV, so levels may lie further from one edge or both than is given, and one just inside the true gap may be missed."], "on_the_method": {"known_error": "This sort of defect wasn't checked systematically, but donors' levels deeper than 0.1 eV were 0.3 eV from measured ones on average, and anion vacancies' 0.5 eV."}}, "run_times": {"this_property": ["Our DFT code, r²SCAN single point (11 atoms, 36 k-points): 7 s on 4 vCPUs (AMD EPYC).", "Our DFT code, HSE06 single point with band energies (11 atoms, 75 k-points, bands at 4 k-points): 3.0 min on 32 vCPUs (AMD EPYC).", "Our DFT code, r²SCAN single point with band energies (11 atoms, 80 k-points, bands at 4 k-points): 20 s on 4 vCPUs (AMD EPYC).", "Our DFT code, r²SCAN DFPT Γ-point phonons, permittivity and Born charges with their ground state (11 atoms, 120 k-points, 288-point k-mesh for the field's response in a reduced basis, 8×8×8 k-mesh for the sum of the electric susceptibility): 7.3 min on 16 vCPUs (AMD EPYC).", "pydefect, finite-size charge corrections, 12 runs: 2 to 3 s each on 4 vCPUs (AMD EPYC), summing to 27 s.", "Its runs, timed or not, include those on the perfect crystal, and the semilocal search for the defect's structures."]}}